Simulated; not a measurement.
{"formula": "CaHfIrO6", "space_group": "P-31c", "property": "Bader charges", "method": {"name": "r²SCAN, with Bader's analysis of the density", "program": "our DFT code", "known_error": "In our tests on over 100 crystals, our DFT code's and VASP's mean charges of an element differed by 0.01 e in the median, and by about 0.3 e at most, in perchlorates, where our DFT code's match a calculation with all the electrons."}, "notes": ["A Bader charge is not an oxidation state: in a salt it's usually smaller, and in an alloy it also counts how the atoms share the space.", "Our own script averages the atoms' charges, and gives any maximum of the density on a bond between two like atoms of a non-metal or metalloid to those atoms.", "The values leave out spin–orbit coupling.", "The remaining notes are on the crystal's structure and ground state.", "With spin–orbit coupling a gap in r²SCAN is usually too narrow, so it needn't be nearer the real one than the gap without.", "The magnetic orders were compared without spin–orbit coupling, which is strong on Ir, and can change which is lowest.", "r²SCAN can choose the wrong magnetic order, or give one to a crystal that really has none."], "caution": "The crystal's structure or ground state is in some doubt; see the notes after the results.", "values": {"mean_charges_e": {"Ca": 1.67, "Hf": 2.7, "Ir": 2.28, "O": -1.11}, "mean_basin_volumes_Å3": {"Ca": 12.3, "Hf": 10.1, "Ir": 10.6, "O": 14.5}}, "structure": {"cell": {"a": 5.295, "c": 9.89}, "sites": [["Ca", "2b", 0, 0, 0], ["Hf", "2c", "1/3", "2/3", 0.25], ["Ir", "2d", "2/3", "1/3", 0.25], ["O", "12i", 0.0209, 0.3739, 0.6412]], "relaxed_in": "r²SCAN", "starting_structure": "a calculated one from the Alexandria database"}, "ground_state": {"method": "r²SCAN", "program": "our DFT code", "energy_above_hull_meV_per_atom": 69, "magnetic_order": "antiferromagnetic", "kind_of_order_is_decided_in_this_method": false}, "notes_on_the_results": {"notes": ["The remaining notes are on the crystal's structure and ground state.", "The magnetic order is undecided, since the states that were compared may fill their orbitals differently.", "The ground state's band edges weren't searched for again with spin–orbit coupling, so its gap with that may be too wide.", "Without a U, the gap in r²SCAN of a compound with moments on an open d shell can be several times too narrow."]}, "run_times": {"this_property": ["Our DFT code, r²SCAN single point with Bader charges (36 atoms, 90 k-points, spin-polarised): 50 s on 16 vCPUs (AMD EPYC)."]}}